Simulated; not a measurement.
{"formula": "C5H6BiCl4N", "space_group": "Cc", "property": "lattice thermal conductivity", "of": {"temperature_K": 600}, "method": {"name": "the phonons' Boltzmann equation by relaxation times, with three-phonon and isotope scattering, and wave-like tunnelling between branches, on forces from r²SCAN+rVV10", "program": "The DFT code and phono3py 4.13, with our own scripts for the force constants", "known_error": "In our tests near 300 K, some in PBEsol, crystals that were too anharmonic for this method or had imaginary modes came out at 0.3 to 4 times the measured value."}, "notes": ["Hydrogen's zero-point motion is large, and its effect on the force constants is left out. An element's sites are numbered in the order in which the structure lists them.", "Wavevectors q are in the reciprocal axes of the conventional cell.", "The vibrations are calculated without spin–orbit coupling, which can shift them with such heavy atoms.", "The remaining notes are on the crystal's structure and ground state.", "Without spin–orbit coupling, the gap in r²SCAN+rVV10 of a compound of Pb, Bi or Po can be far wider than the real one, as it is in PbTe and Bi₂Te₃.", "With spin–orbit coupling a gap in r²SCAN+rVV10 is usually too narrow, so it needn't be nearer the real one than the gap without."], "caution": "Some of these results are doubtful; see the notes after them.", "structure": {"cell": {"a": 12.552, "b": 13.019, "c": 7.13, "beta": 118.15}, "sites": [["N", "4a", 0.0233, 0.1662, 0.0009], ["H", "4a", 0.0621, 0.2361, 0.0076], ["H", "4a", 0.0899, 0.0829, 0.5381], ["H", "4a", 0.1804, 0.0916, 0.0551], ["H", "4a", 0.2607, 0.4292, 0.4264], ["H", "4a", 0.3659, 0.2615, 0.4535], ["H", "4a", 0.3746, 0.4076, 0.9662], ["Bi", "4a", 0.4702, 0.0855, 0.9917], ["C", "4a", 0.037, 0.014, 0.5175], ["C", "4a", 0.0888, 0.0807, 0.028], ["C", "4a", 0.353, 0.4283, 0.454], ["C", "4a", 0.4086, 0.3353, 0.4674], ["C", "4a", 0.4174, 0.4814, 0.9776], ["Cl", "4a", 0.1033, 0.4098, 0.9301], ["Cl", "4a", 0.1093, 0.2832, 0.4515], ["Cl", "4a", 0.3275, 0.0729, 0.56], ["Cl", "4a", 0.3263, 0.2183, 0.009]], "relaxed_in": "r²SCAN+rVV10", "starting_structure": "a measured one from the Crystallography Open Database"}, "values": {"conductivity_W_per_m_K": null}, "ground_state": {"method": "r²SCAN+rVV10", "program": "dft", "energy_above_hull_meV_per_atom": 131, "magnetic_order": "none"}, "notes_on_the_results": {"notes": ["The conductivity isn't settled, since the fitted force constants give imaginary phonons, among them one of 22i cm⁻¹ at the zone-boundary point q = (1, 0, 0) (in the Brillouin zone of Cc), with 36% of its kinetic energy on Cl (18% on Cl2 and 15% on Cl4), 33% on C and 19% on Bi, so the crystal may be unstable at 0 K in this method, though the error from the fit or the k-points can be as large in a soft mode.", "With the imaginary modes simply left out, phono3py gives 3.0 W/(m K) at 600 K, as a mean over directions, with principal values from 0.23 to 4.4. That is by relaxation times and tunnelling, and without four-phonon scattering. It may be far off, and counts as no value. In our test in DFT, five real crystals with modes of up to 110i cm⁻¹ came out at 0.3 to 1.9 times their measured conductivities.", "Its harmonic spectrum, by frozen waves, leaves it unsettled whether any mode is imaginary. The lowest came out at 11i cm⁻¹ at the zone-boundary point q = (1, 0, 0)."]}, "run_times": {"this_property": ["Drawing of randomly displaced supercells: 8 s on 4 vCPUs (AMD EPYC).", "r²SCAN+rVV10 single point, 146 runs: from 6 s (102 atoms, 2 k-points) to 44 s (170 atoms, 4 k-points) on 16 vCPUs, summing to 45 min.", "r²SCAN DFPT permittivity and Born charges with their ground state (34 atoms, 18 k-points, further k-points of its own for the field's response): 26 s on 16 vCPUs (AMD EPYC).", "phono3py, harmonic phonons, after a fit of force constants to given forces (34 atoms, 126 q-points): 32 min on 32 vCPUs (AMD EPYC).", "phono3py, phonon Boltzmann transport by relaxation times with three-phonon scattering, after a fit of force constants to given forces (34 atoms, 126 q-points): 23 min on 32 vCPUs (AMD EPYC).", "Together these used 41 vCPU-hours."]}}